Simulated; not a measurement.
{"formula": "CaAgFeF6", "space_group": "P4_2nm", "property": "effective masses", "method": {"name": "r²SCAN+U without spin–orbit coupling or phonons, as the bare bands' conductivity masses, averaged over each edge's carriers at 300 K", "program": "The DFT code and BoltzTraP2 26.3.1"}, "notes": ["A carrier's mass is the harmonic mean over directions.", "The distance to the next band is the least at one k-point, among the states within 0.1 eV of the edge.", "Spin–orbit coupling splits a degenerate valence top, and can make the holes' density-of-states mass lighter.", "The moments are held in their order, which a real crystal may have lost at 300 K. Another order, even of nearly the same energy, can halve or double a heavy mass.", "Values are capped at 50 mₑ. A heavier mass is only rough, and the interpolation's noise can make it far too light.", "These masses can depend strongly on the U, and with the same U two codes differed by a quarter in one of our tests. Real carriers in such a crystal may hop as small polarons, which are left out.", "The remaining notes are on the crystal's structure and ground state.", "In our tests on five chlorides and bromides, the gap in r²SCAN with a U was up to 1.5 eV too narrow. We have tested no fluoride, whose gap may be several eV too narrow.", "r²SCAN+U can choose the wrong magnetic order, or give one to a crystal that really has none."], "caution": "Some of these results are doubtful; see the notes after them.", "structure": {"cell": {"a": 5.105, "c": 10.158}, "sites": [["Ag", "2a", 0, 0, 0], ["Ca", "2a", 0, 0, 0.3273], ["Fe", "2a", 0, 0, 0.6643], ["F", "4c", 0.1744, 0.1744, 0.5167], ["F", "4c", 0.1922, 0.1922, 0.799], ["F", "4c", 0.2317, 0.2317, 0.1763]], "relaxed_in": "r²SCAN+U (U = 2.5 eV on Fe)", "starting_structure": "a calculated one from the Alexandria database"}, "values": {"electron_mass_mₑ": "over 50", "electron_masses_by_direction_mₑ": {"in the ab plane": "over 50", "along c": "over 50"}, "electron_density_of_states_mass_mₑ": 43, "effective_density_of_conduction_states_at_300_K_per_cm3": 7e+21, "distance_to_the_next_conduction_band_of_its_spin_eV": 0.0, "hole_mass_mₑ": 5.7, "hole_masses_by_direction_mₑ": {"in the ab plane": 3.8, "along c": "over 50"}, "hole_density_of_states_mass_mₑ": 15, "effective_density_of_valence_states_at_300_K_per_cm3": 1.5e+21, "distance_to_the_next_valence_band_of_its_spin_eV": 0.0}, "ground_state": {"method": "r²SCAN+U", "program": "dft", "energy_above_hull_meV_per_atom": 40, "magnetic_order": "antiferromagnetic"}, "notes_on_the_results": {"notes": ["Electrons: 240 mₑ in the ab plane and 5100 along c, with a harmonic mean of 360. Their density-of-states mass, with all bands and valleys, is 42.8 mₑ. At the edge's own wavevector, the next band of its spin lies 0.02 eV higher. Among the states within 0.1 eV of the edge, that vertical distance falls to zero.", "Holes: 3.78 mₑ in the ab plane and over 3100 along c, with a harmonic mean of 5.66. Their density-of-states mass, with all bands and valleys, is 15.5 mₑ. Two bands of one spin meet at the edge.", "The gap of these bands, 2.02 eV, is well under HSE06's, 3.45, but HSE06 can overstate the gaps of such compounds, so either may be the nearer.", "The magnetic cell is twice as large as the crystal's primitive cell. That folds the bands, so the next band can be the same one, brought from another wavevector."], "on_the_method": {"known_error": "We have no test on magnets or on bands as narrow as its electrons' and holes', whose masses depend strongly on the functional and the U, and whose real carriers often hop as small polarons."}}, "run_times": {"this_property": ["r²SCAN+U single point with band energies, 8 runs (36 atoms, 72 k-points, spin-polarised): from 29 s (bands at 1 k-point) to 4.2 min (bands at 160 k-points) on 16 vCPUs (AMD EPYC), summing to 23 min.", "BoltzTraP2, band interpolation and Boltzmann transport (36 atoms, 28 bands, 224 irreducible k-points): 6 s on 4 vCPUs (Intel Xeon).", "Together these used 6.1 vCPU-hours."]}}